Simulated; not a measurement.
{"formula": "CdZn4Se4S", "space_group": "Imm2", "property": "quasiparticle band gap", "method": {"name": "G₀W₀ from r²SCAN, without phonons or spin–orbit coupling, but for the values that name the coupling", "program": "dft", "known_error": "In our tests on 44 semiconductors without heavy atoms, none an oxide, G₀W₀ from r²SCAN missed the measured band gap by 0.15 eV on average, and was more often too wide."}, "notes": ["For the gap with spin–orbit coupling, each band edge is moved as the coupling moves it in r²SCAN.", "The DFT code gives the quasiparticle levels, and our own scripts extrapolate them in plane waves and k-points and interpolate them onto a denser mesh of k-points."], "structure": {"cell": {"a": 4.03, "b": 20.11, "c": 5.722}, "sites": [["Cd", "2a", 0, 0, 0], ["Zn", "4d", 0, 0.203, 0.0213], ["Zn", "4d", 0, 0.4007, 0.0198], ["Se", "4d", 0, 0.105, 0.2758], ["Se", "4d", 0, 0.3016, 0.2743], ["S", "2b", 0, 0.5, 0.2309]], "relaxed_in": "r²SCAN", "starting_structure": "a calculated one from the Materials Project"}, "values": {"band_gap_eV": 2.57, "gap_type": "direct", "valence_top_at": "Γ", "conduction_bottom_at": "Γ", "least_direct_gap_eV": 2.57, "numerical_error_eV": 0.07, "quasiparticle_weight_at_valence_top": 0.78, "quasiparticle_weight_at_conduction_bottom": 0.8, "gap_between_the_same_states_in_r²SCAN_eV": 1.75, "gap_between_the_same_states_with_bare_exchange_eV": 8.4, "band_gap_with_spin_orbit_eV": 2.47, "least_direct_gap_with_spin_orbit_eV": 2.47}, "ground_state": {"method": "r²SCAN", "program": "dft", "energy_above_hull_meV_per_atom": 13, "band_gap_eV": 1.75, "magnetic_order": "none"}, "notes_on_the_results": {"notes": ["On 25 k-points, with the screening and the empty bands cut off at 100 eV, G₀W₀'s gap is an unconverged 2.51 eV. Extrapolating the mesh, from 15 and 25 points, changes that by +0.05 eV. Extrapolating the basis, by runs with harder PAW files and cutoffs of up to 260 eV on a coarser mesh, and by a remainder that is fitted to higher cutoffs in small cells, changes it by +0.01 eV. The numerical error is about ±0.07 eV, mostly from the basis."]}, "run_times": {"this_property": ["G₀W₀@r²SCAN quasiparticle energies with their ground state, 2 runs (10 atoms, 595 bands, 100 eV screening cutoff): 41 s (15 k-points) and 83 s (25 k-points) on 4 vCPUs (AMD EPYC).", "G₀W₀@r²SCAN quasiparticle energies with their ground state, 2 runs (10 atoms, 2×2×2 k-mesh): 12 s (595 bands, 100 eV screening cutoff) and 20 s (651 bands, 105 eV screening cutoff) on 4 vCPUs (AMD EPYC).", "G₀W₀@r²SCAN quasiparticle energies with their ground state, 2 runs (10 atoms, 2×2×2 k-mesh): 15 s (1,201 bands, 165 eV screening cutoff) and 91 s (2,292 bands, 260 eV screening cutoff) on 16 vCPUs (AMD EPYC).", "r²SCAN single point with band energies (10 atoms, 40 k-points, bands at 3 k-points): 23 s on 4 vCPUs (AMD EPYC 7R43).", "r²SCAN+SOC single point with band energies (10 atoms, 40 k-points, with a search for the band edges over many further k-points): 18 s on 16 vCPUs (AMD EPYC).", "Together these used 45 vCPU-minutes."]}}